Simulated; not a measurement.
{"formula": "AgCSO3F3", "space_group": "R-3", "property": "lattice thermal conductivity", "of": {"temperature_K": 600}, "method": {"name": "the phonons' Boltzmann equation by relaxation times, with three-phonon and isotope scattering, and wave-like tunnelling between branches, on forces from r²SCAN+rVV10", "program": "The DFT code and phono3py 4.13, with our own scripts for the force constants", "known_error": "In our tests near 300 K, some in PBEsol, crystals that were too anharmonic for this method or had imaginary modes came out at 0.3 to 4 times the measured value."}, "notes": ["Wavevectors q are in the reciprocal axes of the conventional cell.", "The remaining notes are on the crystal's structure and ground state.", "r²SCAN+rVV10 puts Cu's and Ag's filled d levels too high, so such a compound's gap is typically 0.8 to 1.5 eV too narrow, and can close."], "caution": "Some of these results are doubtful; see the notes after them.", "values": {"conductivity_W_per_m_K": null}, "structure": {"cell": {"a": 5.147, "c": 32.538}, "sites": [["Ag", "6c", 0, 0, 0.1654], ["C", "6c", 0, 0, 0.3831], ["S", "6c", 0, 0, 0.4399], ["O", "18f", 0.0072, 0.2784, 0.451], ["F", "18f", 0.0277, 0.2562, 0.6304]], "relaxed_in": "r²SCAN+rVV10", "starting_structure": "a measured one from the Crystallography Open Database"}, "ground_state": {"method": "r²SCAN+rVV10", "program": "dft", "energy_above_hull_meV_per_atom": 127, "magnetic_order": "none"}, "notes_on_the_results": {"notes": ["The conductivity isn't settled, since the fitted force constants give imaginary phonons, among them one of 10i cm⁻¹ at q = (0, 1/2, 1) (in the Brillouin zone of R-3), with 62% of its kinetic energy on F and 22% on Ag, so the crystal may be unstable at 0 K in this method, though the error from the fit or the k-points can be as large in a soft mode.", "With the imaginary modes simply left out, phono3py gives 0.84 W/(m K) at 600 K, as a mean over directions, with principal values from 0.73 to 0.89. That is by relaxation times and tunnelling, and without four-phonon scattering. It may be far off, and counts as no value. In our test in DFT, five real crystals with modes of up to 110i cm⁻¹ came out at 0.3 to 1.9 times their measured conductivities.", "In its harmonic spectrum, by frozen waves, a mode at Γ or on the zone's boundary is too soft, beside the calculation's noise, to be sure of its frequency or that it's real.", "The remaining notes are on the crystal's structure and ground state.", "Its volume ends 6% smaller than in the measured structure from which it began. The calculation leaves out thermal and zero-point expansion."]}, "run_times": {"this_property": ["Drawing of randomly displaced supercells: 2 s on 4 vCPUs (AMD EPYC).", "r²SCAN+rVV10 single point, 80 runs: from 7 s (54 atoms, 6 k-points) to 21 s (90 atoms, 2×2×2 k-mesh) on 16 vCPUs (AMD EPYC), summing to 17 min.", "r²SCAN+rVV10 single point, 2 runs (54 atoms, 3 k-points): 17 to 19 s each on 4 vCPUs (AMD EPYC).", "r²SCAN DFPT permittivity and Born charges with their ground state (18 atoms, 49 k-points, further k-points of its own for the field's response): 13 s on 16 vCPUs (AMD EPYC).", "phono3py, harmonic phonons, after a fit of force constants to given forces (18 atoms, 441 q-points): 92 s on 16 vCPUs (Intel Xeon).", "phono3py, phonon Boltzmann transport by relaxation times with three-phonon scattering, after a fit of force constants to given forces (18 atoms, 441 q-points): 4.4 min on 16 vCPUs (Intel Xeon).", "Together these used 6.3 vCPU-hours."]}}